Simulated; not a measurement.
{"formula": "BaYFe2O5", "space_group": "P4/mmm", "property": "magnetic ground state among collinear orders", "method": {"name": "r²SCAN+U (U = 2.5 eV on Fe)", "program": "dft", "known_error": "On oxides and halides with a U in our tests, it told rightly whether a magnet has a net moment or is an antiferromagnet in 158 of 184, missed measured ordered moments by 0.3 μB on average, and gave an order to 10 of 11 that really have none."}, "notes": ["The moments are spins alone, and a site's is that within a sphere whose radius is about 0.4 of its atom's shortest bond.", "A measured crystal that otherwise matches it is reported with a distortion to a lower symmetry, which the calculated one lacks.", "In our tests on oxides, the gap in r²SCAN with a U missed measured ones by 0.5 eV on average, and was about as often too wide as too narrow."], "caution": "Some of these results are doubtful; see the notes after them.", "structure": {"cell": {"a": 3.931, "c": 7.462}, "sites": [["Ba", "1a", 0, 0, 0], ["Y", "1b", 0, 0, 0.5], ["Fe", "2h", 0.5, 0.5, 0.2726], ["O", "1c", 0.5, 0.5, 0], ["O", "4i", 0, 0.5, 0.3119]], "relaxed_in": "r²SCAN+U (U = 2.5 eV on Fe)", "starting_structure": "a calculated one from the Materials Project"}, "values": {"magnetic_order": "antiferromagnetic", "kind_of_order_is_decided_in_this_method": true, "net_moment_μB_per_formula_unit": 0.0, "site_moments_μB": {"Fe": [3.67, -3.67]}, "list_of_orders": [{"order": "spins opposed in none of the Fe–Fe pairs at 3.46 Å, all at 3.94 Å and none at 4.06 Å", "energy_meV_per_magnetic_atom": -122}, {"order": "the ground state's order (spins opposed in none of the Fe–Fe pairs at 3.46 Å, all at 3.94 Å and all at 4.06 Å)", "energy_meV_per_magnetic_atom": -121}, {"order": "spins opposed in all of the Fe–Fe pairs at 3.46 Å, all at 3.94 Å and none at 4.06 Å", "energy_meV_per_magnetic_atom": -89}, {"order": "spins opposed in none of the Fe–Fe pairs at 3.46 Å, half at 3.94 Å and none at 4.06 Å", "energy_meV_per_magnetic_atom": -73}, {"order": "parallel spins", "energy_meV_per_magnetic_atom": 0}]}, "measured": ["The measured magnetic order is antiferromagnetic, for the crystal whose published structure has space group Pmma (quoted by Chang et al., arXiv:cond-mat/0702181, 2007).", "A real order can be non-collinear, or repeat over a longer distance than any of the few arrangements that are calculated."], "ground_state": {"method": "r²SCAN+U", "program": "dft", "energy_above_hull_meV_per_atom": 36}, "notes_on_the_results": {"notes": ["By their coarse meshes of k-points, the list's energies can be several meV off.", "Another structure of this formula, one from the Materials Project in space group Pmma, lies 17 meV per atom below the crystal.", "The lowest calculated mixture of competing phases rests on the fitted energy of Fe, with which that metal's compounds are usually off by 0.1 eV for each of its atoms, and seldom by over 0.3. Alloys and other metal-rich compounds of Fe are left out in r²SCAN+U, and one of them might lower the mixture.", "Spins are parallel out to 3.39 Å, and opposed in all of the Fe–Fe pairs at 3.93 Å and in all at 4.07 Å. The spins form (111) layers 1.2 to 1.4 Å apart, two up and two down. The pairs that O bridges at over 140° are Fe–O–Fe at 3.93 Å (163°) and 4.07 Å (180°), all opposed.", "This is the lowest state found from 13 collinear starts. The list's distances and energies, per Fe, are from rougher runs with fewer k-points, on the structure relaxed from parallel spins. With the two compared states relaxed and with the full k-points, this state lies 127 meV per Fe below parallel spins. The order that is lowest in the list ends 1.3 meV per Fe above this one. The list leaves out further states, from −64 up. In the list, the states at −122, −73 and 0 are metals."]}}